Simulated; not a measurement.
{"formula": "CsTlFe2I8", "space_group": "P-3", "property": "effective masses", "method": {"name": "r²SCAN+U+rVV10 without spin–orbit coupling or phonons, as the bare bands' conductivity masses, averaged over each edge's carriers at 300 K", "program": "The DFT code and BoltzTraP2 26.3.1"}, "notes": ["A carrier's mass is the harmonic mean over directions.", "The distance to the next band is the least at one k-point, among the states within 0.1 eV of the edge.", "The masses are averaged over magnetic domains.", "Spin–orbit coupling on its heavy atoms can change the masses markedly.", "The moments are held in their order, which a real crystal may have lost at 300 K. Another order, even of nearly the same energy, can halve or double a heavy mass.", "These masses can depend strongly on the U, and with the same U two codes differed by a quarter in one of our tests. Real carriers in such a crystal may hop as small polarons, which are left out.", "The remaining notes are on the crystal's structure and ground state.", "In our tests on five chlorides and bromides, the gap in r²SCAN with a U was up to 1.5 eV too narrow.", "With spin–orbit coupling a gap in r²SCAN+U+rVV10 is usually too narrow, so it needn't be nearer the real one than the gap without.", "r²SCAN+U+rVV10 can choose the wrong magnetic order, or give one to a crystal that really has none."], "caution": "Some of these results are doubtful; see the notes after them.", "values": {"electron_mass_mₑ": 14, "electron_masses_by_direction_mₑ": {"in the ab plane": 12, "along c": 21}, "electron_density_of_states_mass_mₑ": 11, "effective_density_of_conduction_states_at_300_K_per_cm3": 9.6e+20, "distance_to_the_next_conduction_band_of_its_spin_eV": 0.0, "hole_mass_mₑ": 3.5, "hole_masses_by_direction_mₑ": {"in the ab plane": 4.3, "along c": 2.5}, "hole_density_of_states_mass_mₑ": 5.3, "effective_density_of_valence_states_at_300_K_per_cm3": 3e+20, "distance_to_the_next_valence_band_of_its_spin_eV": 0.01}, "structure": {"cell": {"a": 7.395, "c": 11.052}, "sites": [["Cs", "1a", 0, 0, 0], ["Tl", "1b", 0, 0, 0.5], ["Fe", "2d", "1/3", "2/3", 0.2338], ["I", "2d", "1/3", "2/3", 0.0028], ["I", "6g", -0.0074, 0.3499, 0.3048]], "relaxed_in": "r²SCAN+U+rVV10 (U = 2.5 eV on Fe)", "starting_structure": "a calculated one from the Alexandria database"}, "ground_state": {"method": "r²SCAN+U+rVV10", "program": "dft", "energy_above_hull_meV_per_atom": 58, "magnetic_order": "antiferromagnetic"}, "notes_on_the_results": {"notes": ["The magnetic cell is twice as large as the crystal's primitive cell. That folds the bands, so the next band can be the same one, brought from another wavevector.", "The remaining notes are on the crystal's structure and ground state.", "In its magnetic order, a distortion shifts atoms by up to 0.02 Å, which is averaged out in the structure that is given.", "The ground state's band edges weren't searched for again with spin–orbit coupling, so its gap with that may be too wide."], "on_the_method": {"known_error": "We have no test on magnets or on bands as narrow as its electrons' and holes', whose masses depend strongly on the functional and the U, and whose real carriers often hop as small polarons."}}, "run_times": {"this_property": ["r²SCAN+U+rVV10 single point with band energies, 6 runs (24 atoms, 48 k-points, spin-polarised): from 34 s (bands at 1 k-point) to 7.6 min (bands at 320 k-points) on 16 vCPUs (AMD EPYC), summing to 25 min.", "BoltzTraP2, band interpolation and Boltzmann transport (24 atoms, 32 bands, 557 irreducible k-points): 9 s on 4 vCPUs (AMD EPYC).", "Together these used 6.8 vCPU-hours."]}}